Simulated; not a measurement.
{"formula": "KTe2F9", "space_group": "P-1", "property": "relaxed structure and formation energy", "method": {"name": "r²SCAN+rVV10", "program": "our DFT code", "known_error": "On layered crystals in our tests, it missed measured formation enthalpies by 0.08 eV per atom and volumes by 1.9% on average; but in 131 F-rich crystals, r²SCAN+rVV10, mostly without a U, made every volume smaller than the measured one, by 6% on average. Its competing phases and elements may have used one too. Put on one zero, their energies agreed within 0.13 meV per atom in nine of ten, but about one magnetic run in fifty ended in another state."}, "notes": ["A learned potential took the relaxation's first steps, and DFT finished it. No distortion of lower symmetry was looked for, except any that an order of spins or orbitals brings, so the crystal may be unstable against one.", "The values with spin–orbit coupling rest on a further run, with no atom moved. All the others leave it out. In our tests on six compounds, our DFT code and VASP differed by 0.01 eV per atom on average in the coupling's effect on the formation energy.", "The hull is built from a list of measured and predicted phases of these elements, in the same method. Most of those were relaxed by a learned potential and then loosely by DFT, which in a few left the potential's cell as it was.", "A label such as Te1 counts that element's sites, in the structure's order.", "The formation energy is relative to bcc K, trigonal Te and F₂ molecules.", "Our list of phases has no other structure of this formula, so none was compared.", "The gap of a halide in r²SCAN+rVV10 is typically 25 to 35% too narrow, by our tests."], "values": {"formation_energy_eV_per_atom": -2.476, "energy_above_hull_meV_per_atom": 0, "cohesive_energy_eV_per_atom": 3.63, "band_gap_eV": 5.18, "gap_is_direct": false, "least_direct_gap_eV": 5.21, "density_g_per_cm3": 4.21, "volume_Å3_per_atom": 15.3, "magnetic_order": "none", "formation_energy_with_spin_orbit_eV_per_atom": -2.464, "band_gap_with_spin_orbit_eV": 5.1, "least_direct_gap_with_spin_orbit_eV": 5.12, "dimensions_of_bonding": 2, "is_polar": false, "nearest_neighbours_Å": {"Te–F": 1.88, "K–F": 2.67}, "neighbours": {"K": "11 F at 2.67 to 3.27 Å [1 more F at 3.66 Å]", "Te1": "5 F (1 at 1.89, 2 at 1.96 and 2 at 2.01 Å)", "Te2": "4 F (2 at 1.88, 1 at 1.97 and 1 at 1.99 Å)", "F1, F5 and F9": "1 Te at 1.88 to 2.01 Å and 1 K at 2.71 to 2.80 Å", "F2, F3 and F7": "1 Te at 1.89 to 1.97 Å and 2 K at 2.68 to 3.06 Å", "F4 and F6": "1 Te at 1.99 to 2.01 Å", "F8": "1 Te at 1.88 Å and 2 K at 2.67 and 3.27 Å"}, "lowest_mixture_of_other_formulas": [{"formula": "KTeF5", "space_group": "Pbcm", "share_of_atoms": 0.583, "formation_energy_eV_per_atom": -2.609, "structure_is_from": "the Materials Project"}, {"formula": "TeF4", "space_group": "P2_12_12_1", "share_of_atoms": 0.417, "formation_energy_eV_per_atom": -2.272, "structure_is_from": "the Materials Project"}], "energy_above_that_mixture_meV_per_atom": -7}, "structure": {"cell": {"a": 4.608, "b": 9.14, "c": 9.312, "alpha": 108.12, "beta": 94.77, "gamma": 96.7}, "sites": [["K", "2i", 0.1222, 0.2636, 0.0391], ["Te", "2i", 0.1372, 0.4126, 0.6777], ["Te", "2i", 0.3755, 0.9606, 0.6927], ["F", "2i", 0.0698, 0.4185, 0.3442], ["F", "2i", 0.1436, 0.5902, 0.1856], ["F", "2i", 0.1406, 0.9581, 0.8596], ["F", "2i", 0.2103, 0.7304, 0.4604], ["F", "2i", 0.2285, 0.2355, 0.7509], ["F", "2i", 0.2688, 0.049, 0.4146], ["F", "2i", 0.3457, 0.5623, 0.8682], ["F", "2i", 0.3624, 0.8971, 0.1451], ["F", "2i", 0.4885, 0.2065, 0.2594]], "relaxed_in": "r²SCAN+rVV10", "before_relaxation": {"source": "a calculated one from the Materials Project", "space_group": "P-1", "cell": {"a": 4.681, "b": 9.247, "c": 9.34, "alpha": 108.82, "beta": 95.35, "gamma": 96.14}, "sites": [["K", "2i", 0.1169, 0.2612, 0.0425], ["Te", "2i", 0.1443, 0.4099, 0.6769], ["Te", "2i", 0.3786, 0.9625, 0.692], ["F", "2i", 0.0648, 0.4246, 0.3465], ["F", "2i", 0.1263, 0.5889, 0.1848], ["F", "2i", 0.1465, 0.9594, 0.857], ["F", "2i", 0.1977, 0.736, 0.4607], ["F", "2i", 0.2437, 0.2392, 0.7545], ["F", "2i", 0.2733, 0.0485, 0.415], ["F", "2i", 0.3557, 0.5636, 0.864], ["F", "2i", 0.3607, 0.8996, 0.1429], ["F", "2i", 0.4878, 0.2045, 0.2632]]}}, "notes_on_the_results": {"notes": ["The strongest bonds, judged by their lengths, form layers, and the shortest contact between those is Te–F at 2.49 Å.", "No moments survive from a start with parallel spins.", "The band gap is indirect, from the zone-boundary point k = (0.5, −0.5, 0.5) to the zone-boundary point k = (0.5, 0, −0.5). The least direct gap lies at the zone-boundary point k = (0.5, −0.5, 0.5). Here k is in the reciprocal axes of the conventional cell."]}, "run_times": {"relaxation_and_ground_state": ["The learned potential PET-MAD, first guess at the structure, which DFT may not use (24 atoms): 23 s on 4 vCPUs (Intel Xeon).", "Our DFT code, r²SCAN+rVV10 single point (24 atoms, 36 k-points, spin-polarised): 11 s on 16 vCPUs (AMD EPYC).", "Our DFT code, r²SCAN+rVV10 single point (24 atoms, 20 k-points): 14 s on 4 vCPUs (AMD EPYC).", "Our DFT code, r²SCAN+rVV10 relaxation, 2 runs (24 atoms): 19 s (120 k-points, 2 steps) and 22 s (36 k-points, 11 steps) on 16 vCPUs (AMD EPYC).", "Our DFT code, r²SCAN+rVV10 single point with band energies, 2 runs (24 atoms, 30 k-points): 15 s (bands at 59 k-points) and 16 s (bands at 101 k-points) on 16 vCPUs (AMD EPYC).", "Our DFT code, r²SCAN+rVV10+SOC single point with band energies (24 atoms, 20 k-points, bands at 14 k-points): 18 s on 16 vCPUs (AMD EPYC).", "Together these used 29 vCPU-minutes."]}}